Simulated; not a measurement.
{"formula": "Mo6Mn6P7", "space_group": "P-6", "property": "altermagnetism and spin splitting", "method": {"name": "r²SCAN", "program": "dft", "known_error": "Its classing of a given order agreed with a second analysis for all 137 antiferromagnets in our tests, so it is as sure as the calculated order and structure."}, "notes": ["The remaining notes are on the crystal's structure and ground state.", "r²SCAN can give a metal moments that are too large, or that the real one lacks, and can choose the wrong order."], "caution": "The crystal's structure or ground state is in some doubt; see the notes after the results.", "structure": {"cell": {"a": 9.462, "c": 3.364}, "sites": [["Mo", "3j", 0.1347, 0.498, 0], ["Mo", "3k", 0.5026, 0.364, 0.5], ["Mn", "3j", 0.0171, 0.7646, 0], ["Mn", "3k", 0.2198, 0.0157, 0.5], ["P", "1a", 0, 0, 0], ["P", "3j", 0.4446, 0.1532, 0], ["P", "3k", 0.1553, 0.7031, 0.5]], "relaxed_in": "r²SCAN", "starting_structure": "a calculated one from the Materials Project"}, "values": {"is_altermagnet": false, "largest_spin_moment_within_a_sphere_μB": 3.63}, "ground_state": {"method": "r²SCAN", "program": "dft", "energy_above_hull_meV_per_atom": 0, "magnetic_order": "antiferromagnetic"}, "notes_on_the_results": {"notes": ["In the calculated order, spins are opposed in all of the Mn1–Mn2 pairs at 2.75 Å and in none of the Mn1–Mn1 pairs at 3.36 Å. An element's sites are numbered as they come in the structure. The real crystal's pattern can be another.", "It isn't an altermagnet, since a translation takes one spin's atoms to the other's, which makes the two spins' bands the same at every k-point. None of the orders that were searched is one.", "The remaining notes are on the crystal's structure and ground state.", "In its magnetic order, a distortion shifts atoms by up to 0.02 Å, which is averaged out in the structure that is given."]}}